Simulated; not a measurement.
{"formula": "C14H15NO2S", "space_group": "P-1", "property": "spin–orbit splittings at the band edges", "method": {"name": "r²SCAN with spin–orbit coupling", "program": "dft", "known_error": "In our tests on 11 semiconductors with no atom heavier than tellurium, r²SCAN's split-off energies were typically 5% under the measured ones (in Carrier and Wei, arXiv:cond-mat/0403409), while its gaps are usually too narrow, and its spin splittings have had only one test against measurement (Sakano et al., arXiv:1205.3005)."}, "notes": ["The bands, and so the gap, were made self-consistent with spin–orbit coupling, with no atom moved.", "The crystal has an inversion, which with time reversal keeps every level twofold, so no band's spins are split.", "Coordinates of k are in the reciprocal axes of the conventional cell.", "The remaining notes are on the crystal's structure and ground state.", "In a crystal of molecules, the gap in r²SCAN+rVV10 was typically 35 to 45% narrower than by G₀W₀ in our tests."], "values": {"r²SCAN_gap_without_the_coupling_eV": 4.32, "r²SCAN_gap_with_the_coupling_eV": 4.32, "valence_top_at": "near k = (−0.42, 0.25, 0.5)", "conduction_bottom_at": "zone-boundary point k = (0, 0.5, −0.5)", "valence_spin_splitting_meV": 0, "valence_spin_splitting_coefficient_α_eV_Å": 0, "conduction_spin_splitting_meV": 0, "conduction_spin_splitting_coefficient_α_eV_Å": 0}, "structure": {"cell": {"a": 9.152, "b": 9.143, "c": 9.532, "alpha": 93.18, "beta": 115.34, "gamma": 116.23}, "sites": [["C", "2i", 0.0358, 0.334, 0.0212], ["C", "2i", 0.0213, 0.8177, 0.0825], ["C", "2i", 0.1157, 0.1594, 0.9082], ["C", "2i", 0.0963, 0.2162, 0.5243], ["C", "2i", 0.1539, 0.4789, 0.6914], ["C", "2i", 0.1744, 0.4047, 0.5744], ["C", "2i", 0.2257, 0.4618, 0.1121], ["C", "2i", 0.2267, 0.953, 0.1918], ["C", "2i", 0.2308, 0.6542, 0.7413], ["C", "2i", 0.3052, 0.2867, 0.9986], ["C", "2i", 0.2728, 0.5107, 0.507], ["C", "2i", 0.3265, 0.7568, 0.6714], ["C", "2i", 0.3608, 0.4386, 0.1008], ["C", "2i", 0.3481, 0.686, 0.5533], ["H", "2i", 0.0413, 0.1673, 0.3944], ["H", "2i", 0.0693, 0.6462, 0.9715], ["H", "2i", 0.074, 0.0417, 0.8284], ["H", "2i", -0.0172, 0.1467, 0.5497], ["H", "2i", 0.077, 0.3987, 0.7443], ["H", "2i", 0.2156, 0.7114, 0.8328], ["H", "2i", 0.206, 0.1861, 0.5898], ["H", "2i", 0.2679, 0.5804, 0.1905], ["H", "2i", 0.2428, 0.0801, 0.2049], ["H", "2i", 0.2768, 0.937, 0.3133], ["H", "2i", 0.2888, 0.4541, 0.4154], ["H", "2i", 0.3256, 0.9695, 0.0257], ["H", "2i", 0.4092, 0.2674, 0.9884], ["H", "2i", 0.4211, 0.7666, 0.498], ["H", "2i", 0.5084, 0.5378, 0.1706], ["O", "2i", 0.3561, 1.0147, 0.8357], ["O", "2i", 0.4163, 0.0462, 0.605], ["N", "2i", 0.3443, 0.9394, 0.1314], ["S", "2i", 0.4311, 0.9797, 0.7408]], "relaxed_in": "r²SCAN+rVV10", "starting_structure": "a measured one from the Crystallography Open Database"}, "ground_state": {"method": "r²SCAN+rVV10", "program": "dft", "energy_above_hull_meV_per_atom": 182, "magnetic_order": "none"}, "notes_on_the_results": {"notes": ["Without the coupling, neither edge is a threefold level that lies clear of the other bands, so no split-off energy is given.", "The remaining notes are on the crystal's structure and ground state.", "Its volume ends 7% smaller than in the measured structure from which it began. The calculation leaves out thermal and zero-point expansion."]}, "run_times": {"this_property": ["r²SCAN single point, 2 runs (66 atoms): 22 s (3×3×3 k-mesh) and 32 s (4×4×4 k-mesh) on 16 vCPUs (Intel Xeon).", "r²SCAN single point with band energies, 2 runs (66 atoms, 3×3×3 k-mesh): 30 s (bands at 120 k-points) and 32 s (bands at 67 k-points) on 16 vCPUs (Intel Xeon).", "r²SCAN+SOC single point with band energies (66 atoms, 3×3×3 k-mesh, with a search for the band edges over many further k-points): 39 s on 16 vCPUs (Intel Xeon).", "Together these used 41 vCPU-minutes."]}}